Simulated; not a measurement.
{"formula": "Cu9Ga4", "space_group": "P-43m", "property": "dilute substitutional solute", "of": {"solute": "Mg"}, "method": {"name": "r²SCAN supercell, relaxed in a fixed cell and corrected for its strain", "program": "dft", "known_error": "In pure non-magnetic metals, plain r²SCAN missed 22 measured heats of solution by 0.13 eV on average and up to 0.5, 32 changes of volume by 0.6 Å³ and up to 3.8, with transition metals' the worst, and 18 bindings with a vacancy by 0.07 eV and up to 0.2, and all three heats at saturation were 0.3 to 0.7 eV too high; no compound was checked."}, "notes": ["An element's sites are numbered in the order in which the structure lists them."], "structure": {"cell": {"a": 8.651}, "sites": [["Cu", "4e", 0.1047, 0.1047, 0.1047], ["Cu", "4e", 0.33, 0.33, 0.33], ["Cu", "4e", 0.826, 0.826, 0.826], ["Cu", "6f", 0.3554, 0, 0], ["Cu", "6g", 0.1444, 0.5, 0.5], ["Cu", "12i", 0.183, 0.183, 0.5299], ["Ga", "4e", 0.6227, 0.6227, 0.6227], ["Ga", "12i", 0.3091, 0.3091, 0.0343]], "relaxed_in": "r²SCAN", "starting_structure": "a calculated one from the Materials Project"}, "values": {"replaces": "Ga", "site": ["Ga", "4e", 0.6227, 0.6227, 0.6227], "heat_of_solution_from_its_element_eV": -0.2, "chemical_potential_of_the_replaced_atom_for_that_heat_from_its_element_eV": -0.27, "heat_of_solution_at_saturation_eV": 0.31, "change_of_volume_Å3_per_solute_atom": 2.8}, "ground_state": {"method": "r²SCAN", "program": "dft", "energy_above_hull_meV_per_atom": 0, "magnetic_order": "none"}, "notes_on_the_results": {"notes": ["One atom of Mg took the place of one of Ga or Cu in a supercell of 104 atoms that repeats every 12.2 Å, and the atoms were relaxed in the fixed cell. Each of eight unlike sites was calculated.", "Its heat of solution on Ga1 is −0.20 eV, counted from hcp Mg (space group P6_3/mmc), so dissolving it gives off heat. That is for the growth of the host that favours the solute most, with a chemical potential, counted from the element at 0 K, of −0.27 eV for Ga, in equilibrium with solid Cu₃Ga from the Materials Project. The heat would be −0.19 eV on Ga2, −0.11 eV on Cu1, −0.05 eV on Cu4, −0.03 eV on Cu6, 0.23 eV on Cu5, 0.46 eV on Cu3 and 0.54 eV on Cu2, in the growth that favours each. So those differences needn't be site preferences. The Mg prefers the site of Ga1 to that of Cu1 by 0.15 eV where the host is grown poorest in Ga, and the site of Cu1 to that of Ga1 by 0.05 eV where it is poorest in Cu. At saturation the heat on Ga1 is 0.31 eV, with chemical potentials, counted from the elements at 0 K, of −0.50 eV for Mg and −0.27 eV for Ga, in equilibrium with solid Cu₃Ga from the Materials Project and solid Mg₂Cu₃Ga from Alexandria. That heat depends on how stable solid Mg₂Cu₃Ga really is, for which only a predicted structure was used. The higher the heat at saturation, the less dissolves.", "With the Mg on Ga1, relaxing moves the nearest atoms: 9 Cu by 0.03 to 0.16 Å outwards; 3 Ga by 0.08 Å inwards. The Mg ends 0.14 Å off the site, and as nearest neighbours has 10 Cu at 2.59 to 2.87 Å and 3 Ga at 3.03 Å. By the cell's stress and the host's bulk modulus, each atom of Mg would swell the crystal by 2.8 Å³, or 22% of a mean atom's volume. This state has no moments, and no run started with one on the solute.", "On Ga2 the Mg would change the volume by +3.5 Å³, and has 11 Cu at 2.52 to 2.79 Å. On Cu1 it would change the volume by +5.6 Å³, and has 9 Cu at 2.58 to 2.64 Å and 3 Ga at 2.71 Å. On Cu4 it would change the volume by +6.2 Å³, and has 9 Cu at 2.52 to 2.73 Å and 4 Ga at 2.83 Å. On Cu6 it would change the volume by +7.1 Å³, and has 6 Cu at 2.48 to 2.86 Å and 5 Ga at 2.72 to 2.76 Å.", "No site between the atoms was calculated. Each cell was relaxed again after the Mg had been pushed 0.3 Å off its place, so that no symmetry could hold it. That gained no more than 0.02 eV. A lower form may still have been missed. Zero-point motion and the entropy of vibrations are left out."]}, "run_times": {"this_property": ["Choice of a supercell: 3 s on 16 vCPUs (Intel Xeon).", "r²SCAN single point, 19 runs: from 81 s (52 atoms, 250 k-points) to 16 min (104 atoms, 5×5×5 k-mesh) on 16 vCPUs (Intel Xeon), summing to 1.8 h.", "r²SCAN relaxation in a fixed cell, 24 runs (104 atoms, 16 k-points): from 85 s (4 steps) to 7.8 min (6 steps) on 16 vCPUs (Intel Xeon), summing to 95 min.", "Together these used 55 vCPU-hours.", "Its runs, timed or not, include those on the perfect crystal, but not any shared ones behind its elements' energies and its competing phases."]}}